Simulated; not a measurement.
{"title": "Br• breaking the Si–Si back bond of (*Si)₂SiBr₂, on Si(100)-(2×1), with one Br on each dimer atom (after 1 Br₂)", "sort": "a radical's attack on a back bond", "process": "chemical etching, by neutral molecules or atoms in a vacuum, with no ions, light or solvent", "equation": "(*Si)₂SiBr₂ + Br(g) → (*Si)SiBr₃ + *Si•", "notation": "A star marks an atom that is bound to the rest of the solid, a dot a dangling bond, and (g) one molecule or atom in the gas.", "surface": "Si(100)-(2×1), with one Br on each dimer atom. The surface had already been through (*Si)₂(*SiBr)SiBr + Br₂(g) → (*Si)₂SiBr₂ + *SiBr₂. Each earlier step gave the lowest such product that a search found, whatever its barrier. Br81 also leans on Si52, at 2.5 Å, which the site's formula leaves out.", "molecules": ["Br, bromine atom"], "series": [{"series": "A radical breaks one of a surface atom's bonds (the surface: Si(100)-(2×1), with one Br on each dimer atom; the site: 1; the bond: to *Si (a back bond); the atom's end groups: Br₂; the atom's bonds to the solid: 2; the atom that the radical attacks: the reacting one; the earlier steps: 1 × Br₂)", "what_changes": "the etchant", "here": "Br"}, {"series": "A radical breaks one of a surface atom's bonds (the etchant: Br; the atom's end groups: Br₂; the atom's bonds to the solid: 2; the atom that the radical attacks: the reacting one; the earlier steps: 1 × Br₂; the kind of bond: one to the solid)", "what_changes": "the surface and its site", "here": "Si(100)-(2×1), with one Br on each dimer atom; site 1; (*Si)₂SiBr₂; bond to *Si (a back bond)"}, {"series": "A radical breaks one of a surface atom's bonds (the etchant: Br; the surface: Si(100)-(2×1), with one Br on each dimer atom; the site: 1; the atom's end groups at first: Br; the atom that the radical attacks: the reacting one; the kind of bond: one to the solid; the earlier steps' gas: Br₂)", "what_changes": "the number of earlier steps on that atom, and where an atom has unlike bonds the one that breaks", "here": "1, (*Si)₂SiBr₂, bond to *Si (a back bond)"}, {"series": "A radical breaks one of a surface atom's bonds (the etchant: X; the surface: Si(100)-(2×1), with one X on each dimer atom; the site: 1; the bond: to *Si (a back bond); the atom's end groups: X₂; the atom's bonds to the solid: 2; the atom that the radical attacks: the reacting one; the earlier steps: 1 × X₂)", "what_changes": "the halogen X", "here": "Br"}], "method": {"slab": "The slab was cut from the bulk crystal, with 7 atomic layers and an H-capped back. The lowest 2 layers and their H are held. For this record DFT relaxed all but the 32 held atoms of the slab's 82 (Si₅₆H₁₆Br₁₀), in a periodic cell of 10.87 by 10.87 Å at 90° (1.18 nm²) that is 27.5 Å high.", "dft": "Plane-wave PAW DFT, with a cutoff of 510 eV (around which the plane waves fade out), a 2×2 mesh of k-points shifted from Γ by 0.5 and 0.5 of a step, Gaussian smearing of 0.01 eV and a dipole correction. Each gas is one molecule in a box, at the same cutoff. Structures were converged on r²SCAN+rVV10's own forces, to 0.03 eV/Å unless a doubt says otherwise, by our optimiser, in which a learned potential only chooses the next point. Each energy is then a single point with a search for lower electronic states, magnetic ones included. The values in HSE06-D3(BJ), rev-vdW-DF2 and RPBE are such single points on r²SCAN+rVV10's structures, and not those methods' own minima or saddles. RPBE has no dispersion term, so can put a state that dispersion binds, as it does a large adsorbed molecule, far too high.", "search": "Paths were searched with the potential PET-MAD (PET-MAD-S 1.6, learned from r²SCAN without spin), with D3(BJ) added. From 2 choices of reacting atoms it relaxed 112 poses with the bonds half made, tried to climb from 17 of them to saddles, and drove the bonds from 10 other starts, and found 4 paths, repeats included. The lowest paths, if any, were then tried in DFT. Each saddle has a negative curvature in DFT, and was followed down on both sides. A lower path, or another reaction altogether, may exist. Any barrier between the gas and the path's start wasn't searched for in DFT. Beside those counts, a second search from 33 new starts, with another learned potential, offered DFT two further paths. Paths that begin after some other reaction were refused. That was so for 4 of the first search's tries, so another reaction may come first. The lowest product was also sought by a second search, from new starts. Products with no other broken bond were also sought from every side of the bond. DFT's best path from those searches strayed from the named mechanism, with its top at -0.11 eV from the reactants apart in r²SCAN+rVV10. In a further try DFT led the etchant to the bond along 5 open lines, which PET-MAD had helped to choose. On a line, one of the etchant's atoms was held near points 0.2 Å apart while the rest relaxed roughly, and was then let go. Saddles were sought freely from the humps of any line that ended as asked. Of 5 starts, 1 gave the step's new bonds with no other change, and 4 took the etchant to another atom or bond. The path that is given came from that try.", "clusters": "A value “on a cluster” is the slab's in HSE06-D3(BJ), plus the named method's less HSE06-D3(BJ)'s on H16Br5Si12, which is cut from each structure around the reacting atoms, with H on its 16 cut bonds. A gas is its own cluster. Those runs are the DFT code's, all-electron and scalar-relativistic, with the functionals in x2c-TZVPPall with added diffuse functions, and with no counterpoise correction. Whatever the cluster leaves out, such as most of a molecule's binding by dispersion, stays the hybrid's. As a test of the cut, the change from r²SCAN+rVV10 to HSE06-D3(BJ) in the reaction energy differs by 0.09 eV between cluster and slab, or 7% of that value.", "zero_point_terms": "They are harmonic, from the vibrations of 10 atoms at and around the reacting bonds, with all the others held.", "warnings": "The optimiser's points go through the program's interface for dynamics, which can warn of a trajectory's energy whenever the search jumps to an unrelated structure. A real change of electronic state at a given structure shows against its single point, and is then listed as a doubt."}, "known_errors": ["For five abstractions of H from silanes and germane by H or Br atoms in the gas, whose measured activation energies are 0.03 to 0.22 eV, r²SCAN+rVV10 and HSE06-D3(BJ) gave no barrier, and CCSD(T) on r²SCAN+rVV10's paths was 67% too low, so all missed our mark. The highest step of one atom's removal didn't predict the measured activation energies of eight whole etches of Si and SiO₂, and missed our mark. Three of those, all by halogens or their atoms, had a stage for which no path to a stable product was found, and the other five were off by 0.8 eV on average (about 80%).", "In a random 44 steps with a whole barrier, a harder search from another seed moved that by a mean 0.04 eV (3%), and lowered no highest saddle by over 0.05 eV, but in two it found only a barrier 0.3 or 0.5 eV (5 or 48%) higher. Of eight with a partial or stray path, it lowered one by 1.05 eV (75% of those barriers' mean). Of 11 with no barrier, it gave a saddle in one. ", "Energies are electronic ones, extrapolated to no smearing, with no zero-point, thermal or entropy terms and no spin–orbit coupling. They hold for this slab and coverage, and the slab's size wasn't varied for this case.", "A surface that earlier steps prepared may not be in its lowest form. ", "A radical's barrier depends on the side from which it comes, and even a harder search can miss the best side. "], "doubts": ["Semilocal DFT spreads an unpaired electron too widely, which usually lowers a radical's barriers, and can remove them.", "Spin–orbit coupling is left out. It lowers a free halogen atom more than a bound one, so energies from the gas are too low, slightly for Cl and most for I.", "Some of these results are doubtful; see the notes after them."], "reacting_bonds": {"mechanism_searched": "The radical binds to the reacting Si atom, and the bond parts. An attack on the bond's other atom is another step.", "site_and_mechanism": "directly", "bonds_to_form": ["Si49–Br83"], "bonds_to_break": ["Si49–Si48"]}, "outcome": "Two saddles were found on the path. A free etchant may well be drawn to another atom first.", "values": [{"quantity": "barrier", "definition": "The energy of saddle 1 less that of the path's start. It's the path's largest rise from a minimum to a later saddle. Each method takes its own largest such value, among the sound states that it calculated, so in rev-vdW-DF2 it's from intermediate 2 to saddle 2; and in RPBE it's from the path's start to saddle 2.", "eV": {"r²SCAN+rVV10": 0.61, "HSE06-D3(BJ)": 0.68, "rev-vdW-DF2": 0.5, "RPBE": 1.01, "ωB97M-V on a cluster": null}, "agreement": "The slab's 3 methods with dispersion span 0.18 eV, or 30% of r²SCAN+rVV10's value.", "zero_point_term_to_add_eV": {"r²SCAN+rVV10": -0.02}}, {"quantity": "saddle's energy from the gas", "definition": "The energy of saddle 1 less that of the reactants apart. It's negative where the saddle lies below the gas's level. Each method takes its own largest such value, among the sound states that it calculated, so in RPBE it's from the reactants apart to saddle 2.", "eV": {"r²SCAN+rVV10": 0.16, "HSE06-D3(BJ)": 0.27, "rev-vdW-DF2": -0.05, "RPBE": 0.84, "ωB97M-V on a cluster": null}, "agreement": "The slab's 3 methods with dispersion disagree on the sign, and span 0.32 eV, or 200% of r²SCAN+rVV10's value. RPBE, without dispersion, has the same sign as r²SCAN+rVV10.", "zero_point_term_to_add_eV": {"r²SCAN+rVV10": -0.01}}, {"quantity": "reverse barrier", "definition": "The energy of saddle 1 less that of the path's end. It's the largest such rise on the way back from the path's end. Each method takes its own largest such value, among the sound states that it calculated, so in RPBE it's from the path's end to saddle 2.", "eV": {"r²SCAN+rVV10": 1.52, "HSE06-D3(BJ)": 1.66, "rev-vdW-DF2": 1.19, "RPBE": 1.39, "ωB97M-V on a cluster": null}, "agreement": "The slab's 3 methods with dispersion span 0.47 eV, or 31% of r²SCAN+rVV10's value.", "zero_point_term_to_add_eV": {"r²SCAN+rVV10": -0.03}}, {"quantity": "largest rise", "definition": "Each method's own largest rise from one state to a later one, between the reactants and the products, among the states that it calculated. In r²SCAN+rVV10 it's from the path's start to saddle 1.", "eV": {"r²SCAN+rVV10": 0.61, "HSE06-D3(BJ)": 0.68, "rev-vdW-DF2": 0.5, "RPBE": 1.01, "ωB97M-V on a cluster": null}, "agreement": "The slab's 3 methods with dispersion span 0.18 eV, or 30% of r²SCAN+rVV10's value.", "zero_point_term_to_add_eV": {"r²SCAN+rVV10": -0.02}}, {"quantity": "adsorption energy", "definition": "The energy of the path's start less that of the reactants apart. It's negative where the gas binds, before it reacts. Only places near the reacting sites were searched.", "eV": {"r²SCAN+rVV10": -0.45, "HSE06-D3(BJ)": -0.41, "rev-vdW-DF2": -0.54, "RPBE": -0.17, "ωB97M-V on a cluster": -0.34}, "agreement": "The slab's 3 methods with dispersion agree on the sign, and span 0.13 eV, or 29% of r²SCAN+rVV10's value. RPBE, without dispersion, has the same sign as r²SCAN+rVV10.", "zero_point_term_to_add_eV": {"r²SCAN+rVV10": 0.01}}, {"quantity": "reaction energy", "definition": "The energy of the path's end less that of the reactants apart. It's negative where the step releases energy. The product is the minimum in which this path ends, and may not be the lowest.", "eV": {"r²SCAN+rVV10": -1.36, "HSE06-D3(BJ)": -1.39, "rev-vdW-DF2": -1.24, "RPBE": -0.55, "ωB97M-V on a cluster": -1.36}, "agreement": "The slab's 3 methods with dispersion agree on the sign, and span 0.15 eV, or 11% of r²SCAN+rVV10's value. RPBE, without dispersion, has the same sign as r²SCAN+rVV10.", "zero_point_term_to_add_eV": {"r²SCAN+rVV10": 0.02}}], "notes": ["Where two minima follow each other on the path, the saddle between them wasn't located. They can differ in conformation or in bonding.", "A separate search over sites and conformers found no product of this equation alone that lies more than 0.05 eV below this path's.", "ωB97M-V on a cluster gave no energy for saddle 1 and intermediate 2. A closed shell or a doublet on the cluster can't stand for the slab's spin."], "states": {"about": "All of these are r²SCAN+rVV10's, unless a key names another method. An atom's number is its place in the cell, and a bonded neighbour is any atom within about 1.3 times the sum of the covalent radii, which at a saddle can be a mere contact. Energies count from the surface before the step, with any arriving gas far away. An imaginary wavenumber is from DFT's curvature along a direction that the optimiser's model gave, so its size is a lower limit. Bader's charges are left out where their basins were doubtful, and on a slab with covalent bonds between like atoms, where their signs can mislead. Löwdin's are on another scale, and are too positive by the electrons that their orbitals miss, as their mean shows. Atoms' moments are Hirshfeld's. A slab's gap and edges are those of the whole thin slab at its k-points, surface states and underside included, so they aren't the material's own. Those points omit Γ, so they can overstate even the slab's gap, and serve only to compare states. The dipole is the whole cell's, and is positive where its positive end is on top.", "in_order": [{"state": "the surface before the step", "is": "a minimum", "lengths_Å": {"Si49–Si48": 2.31}, "bonded_neighbours_Å": {"Si48": "Si49 2.31, Si36 2.33, Si33 2.34, Si56 2.34", "Si49": "Br73 2.19, Br81 2.31, Si48 2.31, Si41 2.33"}, "loewdin_charges_e": {"Si48": -0.01, "Si49": 0.47, "mean of all atoms": 0.04}, "gap_eV": {"r²SCAN+rVV10": 1.41, "HSE06-D3(BJ)": 1.85}, "band_edges_from_the_vacuum_eV": {"r²SCAN+rVV10": {"highest_filled": -5.82, "lowest_empty": -4.41}, "HSE06-D3(BJ)": {"highest_filled": -6.13, "lowest_empty": -4.28}}, "dipole_e_Å": -0.47}, {"state": "the arriving gas", "is": "an atom of Br", "bonded_neighbours_Å": {"Br83": "none"}, "loewdin_charges_e": {"Br83": 0.01, "mean of all atoms": 0.01}, "moments_muB": {"molecule": 1.0, "Br83": 1.0}}, {"state": "the path's start", "is": "a minimum", "energy_eV": -0.45, "lengths_Å": {"Si49–Br83": 4.83, "Si49–Si48": 2.31}, "bonded_neighbours_Å": {"Si48": "Si49 2.31, Si36 2.33, Si56 2.33, Si33 2.34", "Si49": "Br73 2.19, Br81 2.31, Si48 2.31, Si41 2.33", "Br83": "none"}, "loewdin_charges_e": {"Si48": -0.01, "Si49": 0.46, "Br83": -0.21, "mean of all atoms": 0.04}, "moments_muB": {"cell": 1.0, "Br83": 0.71, "Br80": 0.18}, "gap_eV": {"r²SCAN+rVV10": 0.31, "HSE06-D3(BJ)": 0.87}, "dipole_e_Å": -0.77}, {"state": "saddle 1", "is": "a saddle", "energy_eV": 0.16, "lengths_Å": {"Si49–Br83": 3.0, "Si49–Si48": 2.38}, "angles_deg": {"Si48–Si49–Br83": 94}, "imaginary_wavenumber_per_cm": 84, "bonded_neighbours_Å": {"Si48": "Si33 2.34, Si56 2.37, Si49 2.38, Si36 2.40", "Si49": "Br73 2.25, Br81 2.29, Si41 2.36, Si48 2.38", "Br83": "none"}, "loewdin_charges_e": {"Si48": 0.02, "Si49": 0.47, "Br83": -0.28, "mean of all atoms": 0.04}, "moments_muB": {"cell": 1.0, "Br83": 0.44, "Br80": 0.19}, "gap_eV": {"r²SCAN+rVV10": 0.15, "HSE06-D3(BJ)": 0.52}, "dipole_e_Å": -0.56}, {"state": "intermediate 1", "is": "a minimum", "energy_eV": -0.17, "lengths_Å": {"Si49–Br83": 2.27, "Si49–Si48": 2.49}}, {"state": "intermediate 2", "is": "a minimum", "energy_eV": -0.47, "lengths_Å": {"Si49–Br83": 3.42, "Si49–Si48": 2.36}, "bonded_neighbours_Å": {"Si48": "Si49 2.36, Si33 2.42, Si56 2.44, Si36 2.57, Br83 2.46", "Si49": "Br73 2.19, Br81 2.32, Si41 2.29, Si48 2.36", "Br83": "Si48 2.46"}, "loewdin_charges_e": {"Si48": 0.1, "Si49": 0.46, "Br83": -0.18, "mean of all atoms": 0.04}, "moments_muB": {"cell": 1.0, "Si36": 0.16, "Br83": 0.15}, "gap_eV": {"r²SCAN+rVV10": 0.16, "HSE06-D3(BJ)": 0.43}, "dipole_e_Å": -0.49, "other_bonds_since_the_reactants": "Si48–Br83 formed"}, {"state": "saddle 2", "is": "a saddle", "energy_eV": 0.11, "lengths_Å": {"Si49–Br83": 2.81, "Si49–Si48": 2.38}, "angles_deg": {"Si48–Si49–Br83": 57}, "imaginary_wavenumber_per_cm": 92, "bonded_neighbours_Å": {"Si48": "Si33 2.36, Si49 2.38, Si56 2.41, Si36 2.50, Br83 2.52", "Si49": "Br73 2.24, Br81 2.26, Br83 2.81, Si41 2.31, Si48 2.38", "Br83": "Si48 2.52, Si49 2.81"}, "loewdin_charges_e": {"Si48": 0.09, "Si49": 0.5, "Br83": -0.13, "mean of all atoms": 0.04}, "moments_muB": {"cell": 1.0, "Br83": 0.22, "Si36": 0.16}, "gap_eV": {"r²SCAN+rVV10": 0.18, "HSE06-D3(BJ)": 0.49}, "dipole_e_Å": -0.46}, {"state": "the path's end", "is": "a minimum", "energy_eV": -1.36, "lengths_Å": {"Si49–Br83": 2.23, "Si49–Si48": 4.03}, "bonded_neighbours_Å": {"Si48": "Si33 2.31, Si56 2.32, Si36 2.33, Br76 2.90", "Si49": "Br73 2.21, Br83 2.23, Br81 2.24, Br76 2.78, Si41 2.38", "Br83": "Si49 2.23"}, "loewdin_charges_e": {"Si48": 0.0, "Si49": 0.63, "Br83": -0.1, "mean of all atoms": 0.04}, "moments_muB": {"cell": 1.0, "Si48": 0.44}, "gap_eV": {"r²SCAN+rVV10": 0.73, "HSE06-D3(BJ)": 1.05}, "dipole_e_Å": -0.42, "other_bonds_since_the_reactants": "Si48–Br76 and Si49–Br76 formed, and Si52–Br81 parted"}]}, "structures": {"about": "Positions in Å of the reacting groups and the atoms that hold them, with the vacuum along +z. The minima and saddles are r²SCAN+rVV10's. The slab is periodic in its plane, so two bonded atoms may be printed a cell apart.", "the path's start": "Si33 -0.07 5.50 12.40; Si36 2.76 2.72 12.21; Si41 4.19 6.72 13.66; Si48 1.34 4.01 13.53; Si49 2.76 5.29 14.81; Si56 0.45 2.27 14.81; Br73 1.65 6.49 16.26; Br76 6.66 3.12 17.21; Br81 3.69 3.86 16.37; Br83 1.38 3.74 19.17", "saddle 1": "Si33 -0.04 5.47 12.41; Si36 2.71 2.83 12.36; Si41 4.19 6.69 13.69; Si48 1.30 4.12 13.80; Si49 2.68 5.56 15.11; Si56 0.41 2.21 14.89; Br73 2.58 7.53 16.19; Br76 6.60 2.88 17.31; Br81 3.98 4.18 16.40; Br83 1.14 5.12 17.64", "saddle 2": "Si33 -0.06 5.46 12.39; Si36 2.70 2.80 12.33; Si41 4.27 6.75 13.63; Si48 1.22 4.13 13.85; Si49 2.75 5.60 14.94; Si56 0.50 2.12 14.99; Br73 2.58 7.41 16.25; Br76 6.28 2.93 17.38; Br81 3.52 4.11 16.45; Br83 0.10 5.28 15.80", "the path's end": "Si33 -0.04 5.48 12.38; Si36 2.77 2.70 12.24; Si41 4.18 6.86 13.96; Si48 1.32 3.99 13.51; Si49 3.16 6.50 16.08; Si56 0.42 2.30 14.81; Br73 2.93 8.65 16.55; Br76 3.39 3.79 15.53; Br81 4.17 5.80 17.95; Br83 1.04 5.80 16.14"}, "notes_on_the_results": {"doubts": ["The layer is crowded, with a Br of the reacting atom 3.02 Å from another atom's, and the energies include that strain or its relief.", "By the path's end, Si52–Br81 parted too. The equation doesn't show that, and the energies include it.", "In intermediate 1 the total moment doesn't fit the number of electrons, since levels are partly filled over the k-points. That is no true spin state of one reacting site.", "Before the step Br81 bridges the reacting atom and another, which the site's formula doesn't show.", "The single point of saddle 1, whose energy is the one used, lies 0.09 eV below the run that made its structure, so the two are probably in different electronic states."]}, "run_times": ["search for the lowest product with the learned potential PET-MAD and D3(BJ), 2 runs (82 to 83 atoms): 237 to 307 s each on 16 vCPUs (AMD EPYC).", "r²SCAN+rVV10 relaxation, with the learned potential PET-MAD choosing the steps, 11 runs (80 to 83 atoms): 28 to 8,606 s each on 16 vCPUs (AMD EPYC, Intel Xeon).", "r²SCAN+rVV10 single point, with a search for lower electronic states, 21 runs (80 to 83 atoms): 43 to 427 s each on 16 vCPUs (AMD EPYC, Intel Xeon).", "r²SCAN+rVV10 relaxation of a molecule in the DFT code, with the learned potential PET-MAD choosing the steps, 2 runs (1 to 2 atoms): 9 to 67 s each on 8 vCPUs (AMD EPYC).", "r²SCAN+rVV10 single point of a molecule in the DFT code, with a search for lower electronic states, 2 runs (1 to 2 atoms): 12 to 63 s each on 8 vCPUs (AMD EPYC).", "relaxations with the learned potential PET-MAD and D3(BJ) (82 atoms): 117 s on 8 vCPUs (Intel Xeon).", "search for the step's paths with the learned potential PET-MAD and D3(BJ) (83 atoms): 1,526 s on 16 vCPUs (AMD EPYC).", "starts for a second search with the learned potential PET-MAD and D3(BJ) (83 atoms): 191 s on 8 vCPUs (Intel Xeon).", "searches for saddles and their ends with a learned potential, and not DFT (83 atoms): 129 s on one shared H100.", "single points on a second search's paths with the learned potential PET-MAD and D3(BJ) (83 atoms): 70 s on 4 vCPUs (Intel Xeon).", "r²SCAN+rVV10 search for saddles and their ends in the DFT code, with the learned potential PET-MAD choosing the steps, 2 runs (83 atoms): 1,309 to 9,212 s each on 16 vCPUs (AMD EPYC, Intel Xeon).", "first guesses at the step's saddles with the learned potential PET-MAD and D3(BJ) (83 atoms): 197 s on 16 vCPUs (AMD EPYC).", "relaxations with a learned potential, and not DFT (83 atoms): 26 s on one shared H100.", "checks of the proposed structures with the learned potential PET-MAD and D3(BJ) (83 atoms): 15 s on 8 vCPUs (AMD EPYC).", "rev-vdW-DF2 single point of a molecule in the DFT code, with a search for lower electronic states (1 atoms): 55 s on 8 vCPUs (AMD EPYC).", "RPBE single point of a molecule in the DFT code, with a search for lower electronic states (1 atoms): 26 s on 8 vCPUs (AMD EPYC).", "HSE06-D3(BJ) single point of a molecule in the DFT code, with a search for lower electronic states (1 atoms): 24 s on 8 vCPUs (AMD EPYC).", "rev-vdW-DF2 single point, with a search for lower electronic states, 2 runs (82 to 83 atoms): 35 to 139 s each on 16 vCPUs (AMD EPYC).", "RPBE single point, with a search for lower electronic states, 2 runs (82 to 83 atoms): 29 to 87 s each on 16 vCPUs (AMD EPYC, Intel Xeon).", "HSE06-D3(BJ) single point, with a search for lower electronic states, 2 runs (82 to 83 atoms): 14 to 22 s each on one H100.", "rev-vdW-DF2 single points on 3 structures in the DFT code, with a search for lower electronic states (83 atoms): 693 s on 16 vCPUs (Intel Xeon).", "RPBE single points on 3 structures in the DFT code, with a search for lower electronic states (83 atoms): 383 s on 16 vCPUs (Intel Xeon).", "HSE06-D3(BJ) single points on 3 structures in the DFT code, with a search for lower electronic states (83 atoms): 71 s on one H100.", "r²SCAN+rVV10 force constants by finite differences in the DFT code, 10 runs (82 to 83 atoms): 599 to 1,902 s each on 16 vCPUs (AMD EPYC 9755, Intel Xeon 6975P-C).", "r²SCAN+rVV10 force constants by finite differences in the DFT code (1 atoms): 67 s on 8 vCPUs (AMD EPYC).", "search for open lines to the bond with the learned potential PET-MAD and D3(BJ) (83 atoms): 258 s on 16 vCPUs (AMD EPYC).", "r²SCAN+rVV10 search for a direct attack in the DFT code, with the learned potential PET-MAD choosing the steps, 5 runs (83 atoms): 841 to 2,910 s each on 16 vCPUs (AMD EPYC, Intel Xeon).", "search for an intact product with the learned potential PET-MAD and D3(BJ) (83 atoms): 617 s on 16 vCPUs (AMD EPYC).", "rev-vdW-DF2 single points on 5 structures in the DFT code, with a search for lower electronic states (83 atoms): 620 s on 16 vCPUs (Intel Xeon).", "RPBE single points on 5 structures in the DFT code, with a search for lower electronic states (83 atoms): 379 s on 16 vCPUs (Intel Xeon).", "HSE06-D3(BJ) single points on 5 structures in the DFT code, with a search for lower electronic states (83 atoms): 81 s on one H100.", "single points of a molecule or a capped cluster in HSE06-D3(BJ), ωB97M-V, r²SCAN+rVV10, in a triple-zeta basis, in the DFT code, 4 runs (32 to 33 atoms): 39 to 625 s each on 16 vCPUs (AMD EPYC, AMD EPYC 9755, Intel Xeon).", "single points of a molecule or a capped cluster in HSE06-D3(BJ), ωB97M-V, r²SCAN+rVV10, in a triple-zeta basis, in the DFT code (1 atoms): 3 s on 8 vCPUs (AMD EPYC)."]}